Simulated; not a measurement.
{"title": "Co-reactant's ligand exchange, on amorphous InGaZnO₄ with 6.9 OH per nm²: first SiH₂I₂ binds at O–H and loses I as HI; and in this step H₂O replaces the grafted group's I with OH, releasing HI", "sort": "co-reactant's ligand exchange", "process": "Steps of this sort occur in a co-reactant's half-cycle of atomic layer deposition. These molecules and this surface are one of many combinations that were calculated for comparison, and need not be a working process.", "equation": "O–SiH₂I* + H₂O → O–SiH₂(OH)* + HI", "notation": "A star marks what is bound to the surface. The atoms before a grafted atom count the surface's hydrogens that its ligands have taken, and it may be bonded to more.", "surface": "amorphous InGaZnO₄ with 6.9 OH per nm², carrying the product of O–H* + SiH₂I₂ → O–SiH₂I* + HI. Its Si atom is bonded to one O of the face's own", "molecules": ["SiH₂I₂, diiodosilane", "H₂O, water", "HI, hydrogen iodide"], "series": [{"series": "on several surfaces: first SiH₂I₂ binds at X–H and loses I as HI; and in this step H₂O replaces the grafted group's I with OH, releasing HI", "what_changes": "the surface", "here": "amorphous InGaZnO₄ with 6.9 OH per nm²"}, {"series": "on amorphous InGaZnO₄ with 6.9 OH per nm²: first SiH₂L₂ binds at O–H and loses L as HL; and in this step H₂O replaces the grafted group's L with OH, releasing HL", "what_changes": "the ligand L", "here": "I"}], "method": {"slab": "The slab was cut from a glass that the learned potential PET-MAD-S 1.6 quenched from the melt, and that r²SCAN+rVV10 relaxed to zero stress. Its lower part is held, and carries three split water molecules. That potential placed the water, and annealed the slab, and r²SCAN+rVV10 then chose among several forms. This is one patch of 1.2 nm² of one glass, whose sites differ from each other and from other patches'. For this record DFT relaxed all but the 49 held atoms of the slab's 108 (Ga₁₂In₁₂Zn₁₂SiH₁₅O₅₅I), in a periodic cell of 10.83 by 10.76 Å at 88° (1.16 nm²) that is 27.5 Å high.", "dft": "Plane-wave PAW DFT in our DFT code, with a cutoff of 540 eV (around which the plane waves fade out), the Γ point alone, Gaussian smearing of 0.01 eV and a dipole correction. Each gas is one molecule in a box, at the same cutoff. Structures were converged on r²SCAN+rVV10's own forces, to 0.03 eV/Å unless a doubt says otherwise, by our optimiser, in which a learned potential only chooses the next point. Each energy is then a single point with a search for lower electronic states, magnetic ones included. The values in HSE06-D3(BJ), rev-vdW-DF2, RPBE and ωB97M-V are such single points on r²SCAN+rVV10's structures, and not those methods' own minima or saddles. RPBE has no dispersion term, so can put a state that dispersion binds, as it does a large adsorbed molecule, far too high.", "search": "Paths were searched with the potential PET-MAD (PET-MAD-S 1.6, learned from r²SCAN without spin), with D3(BJ) added. From 3 choices of reacting atoms it relaxed 222 poses with the bonds half made, tried to climb from 42 of them to saddles, and drove the bonds from 20 other starts, and found 14 paths, repeats included. The choices were of these sorts: at the grafted Si, with the molecule's hydrogen going straight to the I; at the grafted Si, with the molecule's proton passed on by an OH bonded to two Zn; at the grafted Si, with the molecule's proton passed on by an OH bonded to one Ga and one In. A second learned potential made 149 further searches for saddles and relaxed 200 poses of the adsorbed gas. 6 of the lowest paths were then tried in DFT. The record gives one that runs downhill from the gas if there is one, and otherwise the lowest, preferring those without side reactions. Each saddle has a negative curvature in DFT, and was followed down on both sides. A lower path, or another reaction altogether, may exist. Any barrier between the gas and the path's start wasn't searched for in DFT.", "zero_point_terms": "They are harmonic, from the vibrations of 12 atoms at and around the reacting bonds, with all the others held. Each is for r²SCAN+rVV10's own states, and needn't suit a method whose value is between others.", "warnings": "The optimiser's points go through the program's interface for dynamics, which can warn of a trajectory's energy whenever the search jumps to an unrelated structure. A real change of electronic state at a given structure shows against its single point, and is then listed as a doubt."}, "known_errors": ["This sort of step missed our check against measurements. Against 4 measured apparent activation energies, of silanes with silica's OH and of water with Al–CH₃, with zero-point terms added, r²SCAN+rVV10 was off by 0.27 eV on average (31% of their mean size), and too low in 2. On the same structures the error was 0.26 eV (30%) in HSE06-D3(BJ), 0.28 eV (33%) in rev-vdW-DF2, 0.48 eV (56%) in RPBE. Of 5 differences over 0.3 eV between those cases, r²SCAN+rVV10 had the right sign in 3, and was off by 0.45 eV (55%) on average. One reference was measured in supercritical CO₂, and one is our slope through two measured rates. No barrier of a metal precursor, or on a nitride, was checked. As a rough test of energies, one molecule's ligand exchanges in r²SCAN+rVV10 released this share of a whole cycle's measured heat, which includes the film's condensation: 72% for Al₂O₃.", "In 97 random steps of this kind, searched with one potential, a second search with twice the tries found a path more than 0.1 eV lower, or one with no barrier, in 16, where barriers averaged 0.9 eV. Three slower ones hadn't ended, and neither search can find a mechanism that wasn't among its routes.", "On our structures, mostly of non-metals, VASP's single points repeated 133 of r²SCAN+rVV10's barriers to 0.008 eV on average (1% of their mean size), and 159 reaction energies to 0.012 eV (1%). A finer k-mesh moved such values by under 0.01 eV on average (under 1%), and by 0.17 eV at most.", "Energies are electronic ones, extrapolated to no smearing, with no zero-point, thermal or entropy terms and no spin–orbit coupling. They hold for this slab and coverage, and the slab's size wasn't varied for this case."], "doubts": ["Some of these results are doubtful; see the notes after them."], "reacting_bonds": {"site_and_mechanism": "at the grafted Si, with the molecule's proton passed on by an OH bonded to two Zn", "bonds_to_form": ["Si105–O109", "H110–O94", "H95–I108"], "bonds_to_break": ["O109–H110", "O94–H95", "Si105–I108"]}, "outcome": "Three saddles were found on the path. The path's largest rise is from intermediate 1 to the products apart.", "values": [{"quantity": "barrier", "definition": "The energy of saddle 3 less that of intermediate 1. It's the path's largest rise from a minimum to a later saddle. In RPBE, another of the path's saddles or minima gives a larger value, which is the one given.", "eV": {"r²SCAN+rVV10": 1.02, "HSE06-D3(BJ)": 0.99, "rev-vdW-DF2": 0.94, "RPBE": 1.07, "ωB97M-V": 0.97}, "agreement": "The slab's 4 methods with dispersion span 0.08 eV, or 8% of r²SCAN+rVV10's value.", "zero_point_term_to_add_eV": {"r²SCAN+rVV10": -0.12}}, {"quantity": "saddle's energy from the gas", "definition": "The energy of saddle 1 less that of the reactants apart. It's negative where the saddle lies below the gas's level.", "eV": null}, {"quantity": "reverse barrier", "definition": "The energy of saddle 1 less that of intermediate 1. It's the largest such rise on the way back from the path's end.", "eV": {"r²SCAN+rVV10": 1.42, "HSE06-D3(BJ)": 1.38, "rev-vdW-DF2": 1.39, "RPBE": 1.25, "ωB97M-V": 1.4}, "agreement": "The slab's 4 methods with dispersion span 0.04 eV, or 3% of r²SCAN+rVV10's value.", "zero_point_term_to_add_eV": {"r²SCAN+rVV10": 0.03}}, {"quantity": "largest rise", "definition": "Each method's own largest rise from one state to a later one, between the reactants and the products, among the states that it calculated. In r²SCAN+rVV10 it's from intermediate 1 to the products apart.", "eV": {"r²SCAN+rVV10": 1.52, "HSE06-D3(BJ)": 1.55, "rev-vdW-DF2": 1.37, "RPBE": 1.07, "ωB97M-V": 1.4}, "agreement": "The slab's 4 methods with dispersion span 0.18 eV, or 12% of r²SCAN+rVV10's value.", "zero_point_term_to_add_eV": {"r²SCAN+rVV10": -0.17}}, {"quantity": "adsorption energy", "definition": "The energy of the adsorbed complex less that of the reactants apart. It's negative where the gas binds, before it reacts. Only places near the reacting sites were searched.", "eV": {"r²SCAN+rVV10": -1.04, "HSE06-D3(BJ)": -0.91, "rev-vdW-DF2": -0.94, "RPBE": -0.68, "ωB97M-V": -0.92}, "agreement": "The slab's 4 methods with dispersion agree on the sign, and span 0.13 eV, or 12% of r²SCAN+rVV10's value. RPBE, without dispersion, has the same sign as r²SCAN+rVV10.", "zero_point_term_to_add_eV": {"r²SCAN+rVV10": 0.11}}, {"quantity": "reaction energy", "definition": "The energy of the products apart less that of the reactants apart. It's negative where the step releases energy. The surface after was relaxed from this path's end, and may not be in its lowest form.", "eV": {"r²SCAN+rVV10": -0.01, "HSE06-D3(BJ)": 0.16, "rev-vdW-DF2": -0.05, "RPBE": -0.28, "ωB97M-V": 0.0}, "agreement": "The slab's 4 methods with dispersion disagree on the sign, and span 0.21 eV.", "zero_point_term_to_add_eV": {"r²SCAN+rVV10": -0.06}}, {"quantity": "reaction energy to the lowest product found", "definition": "The same equation's energy, to the lowest product of a separate search over sites and conformers, which a learned potential proposed and DFT relaxed. No path to that product was calculated. This case's series take this value. Its route or site, before it relaxed: at the grafted Si, with the molecule's hydrogen going straight to the I. In it Si105 is bonded to H107, H106, O97 and O109; O109 is bonded to H111 and Si105.", "eV": {"r²SCAN+rVV10": -0.38, "HSE06-D3(BJ)": -0.23, "rev-vdW-DF2": -0.45, "RPBE": -0.61, "ωB97M-V": -0.34}, "agreement": "The slab's 4 methods with dispersion agree on the sign, and span 0.22 eV, or 58% of r²SCAN+rVV10's value. RPBE, without dispersion, has the same sign as r²SCAN+rVV10."}, {"quantity": "reaction energy before anything leaves", "definition": "The energy of the path's end less that of the reactants apart.", "eV": {"r²SCAN+rVV10": -0.55, "HSE06-D3(BJ)": -0.43, "rev-vdW-DF2": -0.51, "RPBE": -0.2, "ωB97M-V": -0.54}, "agreement": "The slab's 4 methods with dispersion agree on the sign, and span 0.12 eV, or 22% of r²SCAN+rVV10's value. RPBE, without dispersion, has the same sign as r²SCAN+rVV10.", "zero_point_term_to_add_eV": {"r²SCAN+rVV10": -0.01}}, {"quantity": "desorption energy of what leaves", "definition": "The energy of the products apart less that of the path's end. It includes the surface's relaxation afterwards, and no barrier to it was searched for.", "eV": {"r²SCAN+rVV10": 0.54, "HSE06-D3(BJ)": 0.59, "rev-vdW-DF2": 0.45, "RPBE": -0.08, "ωB97M-V": 0.54}, "agreement": "The slab's 4 methods with dispersion agree on the sign, and span 0.14 eV, or 26% of r²SCAN+rVV10's value. RPBE, without dispersion, has the opposite sign to r²SCAN+rVV10.", "zero_point_term_to_add_eV": {"r²SCAN+rVV10": -0.05}}], "rate_constants": {"about": "log₁₀ of rates in s⁻¹ over one saddle at one site, by harmonic transition-state theory. Each takes its method's energies, and r²SCAN+rVV10's quantum vibrations of the atoms that the zero-point terms cover, with those under 50 cm⁻¹ raised to that. The spread is that of the methods with dispersion. It isn't the whole error, since tunnelling, other paths, anharmonic motion and the other atoms' entropy are left out. None is given where a barrier is too low for the theory, or from a molecule that the method binds by under 3kT. They haven't been checked against measurements, and aren't rates of growth or etching.", "tables": [{"of": "From intermediate 1 over saddle 3. In RPBE another saddle or minimum gives a larger rise, so there the step is probably slower. The products lie above this saddle, so the whole step can be far slower.", "rates": [{"celsius": 100, "log10_per_second": {"r²SCAN+rVV10": 0.7, "HSE06-D3(BJ)": 1.0, "rev-vdW-DF2": 1.8, "RPBE": 6.0, "ωB97M-V": 1.4}, "spread_in_decades": 1.1}, {"celsius": 200, "log10_per_second": {"r²SCAN+rVV10": 3.4, "HSE06-D3(BJ)": 3.7, "rev-vdW-DF2": 4.2, "RPBE": 7.5, "ωB97M-V": 3.9}, "spread_in_decades": 0.8}, {"celsius": 300, "log10_per_second": {"r²SCAN+rVV10": 5.1, "HSE06-D3(BJ)": 5.4, "rev-vdW-DF2": 5.9, "RPBE": 8.6, "ωB97M-V": 5.6}, "spread_in_decades": 0.8}, {"celsius": 400, "log10_per_second": {"r²SCAN+rVV10": 6.4, "HSE06-D3(BJ)": 6.6, "rev-vdW-DF2": 7.0, "RPBE": 9.3, "ωB97M-V": 6.8}, "spread_in_decades": 0.6}]}, {"of": "Backwards from intermediate 1 over saddle 1. The molecule can desorb instead, so this doesn't rank gases by how readily they react.", "rates": [{"celsius": 100, "log10_per_second": {"r²SCAN+rVV10": -7.4, "HSE06-D3(BJ)": -6.8, "rev-vdW-DF2": -6.9, "RPBE": -5.2, "ωB97M-V": -7.2}, "spread_in_decades": 0.6}, {"celsius": 200, "log10_per_second": {"r²SCAN+rVV10": -3.2, "HSE06-D3(BJ)": -2.8, "rev-vdW-DF2": -2.9, "RPBE": -1.5, "ωB97M-V": -3.1}, "spread_in_decades": 0.4}, {"celsius": 300, "log10_per_second": {"r²SCAN+rVV10": -0.5, "HSE06-D3(BJ)": -0.2, "rev-vdW-DF2": -0.2, "RPBE": 0.9, "ωB97M-V": -0.4}, "spread_in_decades": 0.3}, {"celsius": 400, "log10_per_second": {"r²SCAN+rVV10": 1.4, "HSE06-D3(BJ)": 1.7, "rev-vdW-DF2": 1.6, "RPBE": 2.6, "ωB97M-V": 1.5}, "spread_in_decades": 0.3}]}]}, "states": {"about": "All of these are r²SCAN+rVV10's, unless a key names another method. An atom's number is its place in the cell, and a bonded neighbour is any atom within about 1.3 times the sum of the covalent radii, which at a saddle can be a mere contact. Energies count from the surface before the step, with any arriving gas far away. An imaginary wavenumber is from DFT's curvature along a direction that the optimiser's model gave, so its size is a lower limit. Stiff vibrations are the harmonic ones above 1300 cm⁻¹, of the atoms around the reacting bonds alone. A slab's gap and edges are those of the whole thin slab at its k-points, surface states and underside included, so they aren't the material's own. Where a molecule has no bound empty level, its LUMO is a state of its box. The dipole is the whole cell's, and is positive where its positive end is on top.", "in_order": [{"state": "the surface before the step", "is": "a minimum", "lengths_Å": {"H95–I108": 3.08, "O94–H95": 0.96, "Si105–I108": 2.49}, "stiff_vibrations_per_cm": [2235, 2250, 3800], "bonded_neighbours_Å": {"O94": "H95 0.96, Zn62 1.95, Zn73 1.98", "H95": "O94 0.96", "Si105": "H106 1.48, H107 1.48, O97 1.61, I108 2.49", "I108": "Si105 2.49"}, "bader_charges_e": {"O94": -1.25, "H95": 0.58, "Si105": 2.83, "I108": -0.62}, "gap_eV": {"r²SCAN+rVV10": 1.91, "HSE06-D3(BJ)": 3.05}, "band_edges_from_the_vacuum_eV": {"r²SCAN+rVV10": {"highest_filled": -6.11, "lowest_empty": -4.21}, "HSE06-D3(BJ)": {"highest_filled": -6.94, "lowest_empty": -3.89}}, "dipole_e_Å": -0.5}, {"state": "the arriving gas", "is": "a molecule of H₂O", "lengths_Å": {"O109–H110": 0.96}, "stiff_vibrations_per_cm": [1642, 3811, 3913], "bonded_neighbours_Å": {"O109": "H110 0.96, H111 0.96", "H110": "O109 0.96"}, "bader_charges_e": {"O109": -1.13, "H110": 0.57}, "homo_lumo_gap_eV": {"r²SCAN+rVV10": 7.22, "HSE06-D3(BJ)": 7.97}}, {"state": "the adsorbed complex", "is": "a minimum off the path, the lowest that was found with the gas whole, which may lie at another site", "energy_eV": -1.04, "lengths_Å": {"O109–H110": 0.97, "O109–Ga65": 2.2, "H111–O66": 1.64}, "stiff_vibrations_per_cm": [1635, 2226, 2251, 3066, 3740, 3746], "bonded_neighbours_Å": {"Ga65": "O53 1.85, O76 1.89, O54 1.91, O77 1.93, O109 2.20", "O66": "H101 0.97, Ga81 1.81", "O109": "H110 0.97, H111 1.00, Ga65 2.20", "H110": "O109 0.97", "H111": "O109 1.00"}, "bader_charges_e": {"Ga65": 1.99, "O66": -1.24, "O109": -1.25, "H110": 0.6, "H111": 0.65, "sum over the atoms from the gas": 0.01}, "gap_eV": {"r²SCAN+rVV10": 1.84, "HSE06-D3(BJ)": 2.98}, "dipole_e_Å": -0.37, "other_bonds_since_the_reactants": "Ga65–O109 formed"}, {"state": "the path's start", "is": "a minimum", "energy_eV": -0.52, "lengths_Å": {"Si105–O109": 3.47, "H110–O94": 1.78, "H95–I108": 4.17, "O109–H110": 0.98, "O94–H95": 0.97, "Si105–I108": 2.47}}, {"state": "saddle 1", "is": "a saddle", "energy_eV": -0.11, "lengths_Å": {"Si105–O109": 2.01, "H110–O94": 1.54, "H95–I108": 3.92, "O109–H110": 1.03, "O94–H95": 0.97, "Si105–I108": 2.7}, "angles_deg": {"H110–O109–Si105": 112, "I108–Si105–O109": 81, "O109–H110–O94": 175, "H95–O94–H110": 115, "O94–H95–I108": 72, "Si105–I108–H95": 82}, "imaginary_wavenumber_per_cm": 38, "stiff_vibrations_per_cm": [1708, 2070, 2198, 2624, 3585, 3761], "bonded_neighbours_Å": {"O94": "H95 0.97, Zn62 1.98, Zn73 2.04", "H95": "O94 0.97", "Si105": "H106 1.48, H107 1.50, O97 1.63, O109 2.01, I108 2.70", "I108": "Si105 2.70", "O109": "H111 0.97, H110 1.03, Si105 2.01", "H110": "O109 1.03"}, "bader_charges_e": {"O94": -1.26, "H95": 0.61, "Si105": 2.85, "I108": -0.57, "O109": -1.29, "H110": 0.66}, "gap_eV": {"r²SCAN+rVV10": 1.95, "HSE06-D3(BJ)": 2.71}, "dipole_e_Å": -0.41}, {"state": "intermediate 1", "is": "a minimum", "energy_eV": -1.53, "lengths_Å": {"Si105–O109": 1.66, "H110–O94": 0.99, "H95–I108": 4.1, "O109–H110": 1.74, "O94–H95": 1.05, "Si105–I108": 4.55}, "stiff_vibrations_per_cm": [1512, 2196, 2239, 2252, 3293, 3377], "bonded_neighbours_Å": {"O94": "H110 0.99, H95 1.05, Zn62 2.07, Zn73 2.18", "H95": "O94 1.05", "Si105": "H106 1.48, H107 1.49, O97 1.62, O109 1.66", "I108": "Ga70 2.80", "O109": "H111 0.98, Si105 1.66", "H110": "O94 0.99"}, "bader_charges_e": {"O94": -1.29, "H95": 0.66, "Si105": 3.09, "I108": -0.57, "O109": -1.47, "H110": 0.66}, "gap_eV": {"r²SCAN+rVV10": 1.74, "HSE06-D3(BJ)": 2.45}, "dipole_e_Å": -0.63, "other_bonds_since_the_reactants": "Ga70–I108 formed, and Zn75–O99 parted"}, {"state": "saddle 2", "is": "a saddle", "energy_eV": -1.13, "lengths_Å": {"Si105–O109": 1.66, "H110–O94": 1.01, "H95–I108": 2.59, "O109–H110": 1.61, "O94–H95": 0.99, "Si105–I108": 4.76}, "angles_deg": {"H110–O109–Si105": 131, "I108–Si105–O109": 31, "O109–H110–O94": 163, "H95–O94–H110": 102, "O94–H95–I108": 136, "Si105–I108–H95": 65}, "imaginary_wavenumber_per_cm": 16, "stiff_vibrations_per_cm": [1672, 2211, 2225, 2921, 3322, 3448], "bonded_neighbours_Å": {"O94": "H95 0.99, H110 1.01, Zn62 2.08, Zn73 2.25", "H95": "O94 0.99", "Si105": "H106 1.48, H107 1.48, O97 1.62, O109 1.66", "I108": "none", "O109": "H111 0.98, Si105 1.66", "H110": "O94 1.01"}, "bader_charges_e": {"O94": -1.26, "H95": 0.61, "Si105": 3.08, "I108": -0.69, "O109": -1.46, "H110": 0.66}, "gap_eV": {"r²SCAN+rVV10": 1.21, "HSE06-D3(BJ)": 1.84}, "dipole_e_Å": -0.99}, {"state": "intermediate 2", "is": "a minimum", "energy_eV": -1.14, "lengths_Å": {"Si105–O109": 1.67, "H110–O94": 1.01, "H95–I108": 2.39, "O109–H110": 1.61, "O94–H95": 1.0, "Si105–I108": 5.06}}, {"state": "saddle 3", "is": "a saddle", "energy_eV": -0.51, "lengths_Å": {"Si105–O109": 1.67, "H110–O94": 0.97, "H95–I108": 1.67, "O109–H110": 1.94, "O94–H95": 1.86, "Si105–I108": 4.54}, "angles_deg": {"H110–O109–Si105": 128, "I108–Si105–O109": 46, "O109–H110–O94": 162, "H95–O94–H110": 84, "O94–H95–I108": 163, "Si105–I108–H95": 68}, "imaginary_wavenumber_per_cm": 28, "stiff_vibrations_per_cm": [1798, 2199, 2211, 3569, 3770], "bonded_neighbours_Å": {"O94": "H110 0.97, Zn62 1.98, Zn73 2.03", "H95": "I108 1.67", "Si105": "H106 1.48, H107 1.49, O97 1.61, O109 1.67", "I108": "H95 1.67", "O109": "H111 0.96, Si105 1.67", "H110": "O94 0.97"}, "bader_charges_e": {"O94": -1.25, "H95": 0.06, "Si105": 3.08, "I108": -0.07, "O109": -1.44, "H110": 0.6}, "gap_eV": {"r²SCAN+rVV10": 1.92, "HSE06-D3(BJ)": 3.06}, "dipole_e_Å": -0.47}, {"state": "the path's end", "is": "a minimum", "energy_eV": -0.55, "lengths_Å": {"Si105–O109": 1.67, "H110–O94": 0.97, "H95–I108": 1.63, "O109–H110": 1.99, "O94–H95": 2.5, "Si105–I108": 4.46}, "stiff_vibrations_per_cm": [2199, 2200, 2208, 3636, 3808], "bonded_neighbours_Å": {"O94": "H110 0.97, Zn62 1.96, Zn73 1.99", "H95": "I108 1.63", "Si105": "H106 1.48, H107 1.49, O97 1.61, O109 1.67", "I108": "H95 1.63", "O109": "H111 0.96, Si105 1.67", "H110": "O94 0.97"}, "bader_charges_e": {"O94": -1.26, "H95": -0.06, "Si105": 3.08, "I108": 0.1, "O109": -1.44, "H110": 0.6}, "gap_eV": {"r²SCAN+rVV10": 1.9, "HSE06-D3(BJ)": 3.04}, "dipole_e_Å": -0.35}, {"state": "the surface after the step", "is": "a minimum", "lengths_Å": {"Si105–O109": 1.67, "H110–O94": 0.97, "O109–H110": 1.97}, "stiff_vibrations_per_cm": [2199, 2210, 3671, 3857], "bonded_neighbours_Å": {"O94": "H110 0.97, Zn62 1.95, Zn73 1.97", "Si105": "H106 1.48, H107 1.49, O97 1.61, O109 1.67", "O109": "H111 0.96, Si105 1.67", "H110": "O94 0.97"}, "bader_charges_e": {"O94": -1.27, "Si105": 3.08, "O109": -1.43, "H110": 0.61}, "gap_eV": {"r²SCAN+rVV10": 1.9, "HSE06-D3(BJ)": 3.05}, "band_edges_from_the_vacuum_eV": {"r²SCAN+rVV10": {"highest_filled": -5.84, "lowest_empty": -3.94}, "HSE06-D3(BJ)": {"highest_filled": -6.66, "lowest_empty": -3.62}}, "dipole_e_Å": -0.32}, {"state": "the leaving gas", "is": "a molecule of HI", "lengths_Å": {"H95–I108": 1.61}, "stiff_vibrations_per_cm": [2321], "bonded_neighbours_Å": {"H95": "I108 1.61", "I108": "H95 1.61"}, "bader_charges_e": {"H95": -0.06, "I108": 0.06}, "homo_lumo_gap_eV": {"r²SCAN+rVV10": 5.62, "HSE06-D3(BJ)": 6.2}}]}, "structures": {"about": "Positions in Å of the reacting groups and the atoms that hold them, with the vacuum along +z. The slab is periodic in its plane, so two bonded atoms may be printed a cell apart. The minima and saddles are r²SCAN+rVV10's.", "the path's start": "Zn62 9.53 11.09 15.82; Zn73 10.31 8.42 16.23; O94 9.99 10.03 17.39; H95 10.81 10.45 17.68; O97 5.82 9.47 16.91; Si105 5.63 10.36 18.23; H106 5.83 9.60 19.48; H107 4.27 10.95 18.22; I108 7.14 12.31 18.37; O109 8.35 8.24 18.63; H110 8.92 8.99 18.37; H111 8.76 7.88 19.43", "saddle 1": "Zn62 9.59 11.09 15.78; Zn73 10.34 8.39 16.17; O94 9.95 9.98 17.38; H95 10.78 10.40 17.68; O97 6.47 9.37 17.18; Si105 6.37 10.70 18.13; H106 5.73 10.55 19.45; H107 5.38 11.52 17.34; I108 7.85 12.96 18.21; O109 8.01 9.96 19.04; H110 8.82 9.95 18.41; H111 8.26 10.56 19.76", "saddle 2": "Zn62 9.57 11.08 15.65; Zn73 10.33 8.31 16.10; O94 9.79 10.04 17.44; H95 10.32 10.71 17.94; O97 5.87 9.37 16.97; Si105 5.96 10.53 18.10; H106 5.08 10.14 19.23; H107 5.59 11.87 17.58; I108 9.90 13.08 18.91; O109 7.54 10.59 18.61; H110 8.90 10.08 17.91; H111 7.91 11.46 18.88", "saddle 3": "Zn62 9.53 11.07 15.71; Zn73 10.23 8.48 16.35; O94 9.83 10.14 17.43; H95 9.78 11.82 18.23; O97 5.75 9.39 16.93; Si105 5.80 10.43 18.15; H106 4.77 10.05 19.14; H107 5.62 11.85 17.73; I108 9.26 13.30 18.80; O109 7.32 10.29 18.83; H110 9.00 10.00 17.92; H111 7.60 11.05 19.36", "the path's end": "Zn62 9.55 11.07 15.73; Zn73 10.24 8.48 16.36; O94 9.91 10.13 17.41; H95 9.60 12.39 18.44; O97 5.82 9.38 16.96; Si105 5.84 10.47 18.14; H106 4.83 10.09 19.16; H107 5.59 11.86 17.67; I108 8.79 13.80 18.56; O109 7.36 10.42 18.83; H110 9.12 10.06 17.97; H111 7.58 11.16 19.40"}, "notes_on_the_results": {"doubts": ["The path's start lies 0.52 eV above the adsorbed complex. No path up to it was converged, so a higher saddle may lie there. Or a much easier way may start from that complex.", "Another proposed path, which might be lower, came to nothing in DFT. The path has a hump, beyond which no minimum was found.", "The barrier counts from intermediate 1, in which a bond has already changed, and which lies 0.49 eV below the whole adsorbed gas."]}, "run_times": ["search for the lowest product with the learned potential PET-MAD and D3(BJ), 2 runs (110 to 111 atoms): 314 to 643 s each on 16 vCPUs (AMD EPYC, Intel Xeon).", "first guesses at the step's saddles with the learned potential PET-MAD and D3(BJ), 2 runs (110 to 111 atoms): 330 to 358 s each on 16 vCPUs (Intel Xeon).", "relaxations with a learned potential, and not DFT, 3 runs (108 to 111 atoms): 40 to 52 s each on one shared H100.", "checks of the proposed structures with the learned potential PET-MAD and D3(BJ), 3 runs (110 to 111 atoms): 38 to 261 s each on 8 vCPUs (AMD EPYC, Intel Xeon).", "r²SCAN+rVV10 relaxation in our DFT code, with the learned potential PET-MAD choosing the steps, 16 runs (105 to 111 atoms): 47 to 135 s each on 16 vCPUs (AMD EPYC, Intel Xeon).", "r²SCAN+rVV10 single point in our DFT code, with a search for lower electronic states, 23 runs (105 to 111 atoms): 44 to 166 s each on 16 vCPUs (AMD EPYC, AMD EPYC 9755, Intel Xeon, Intel Xeon 6975P-C).", "r²SCAN+rVV10 relaxation of a molecule in our DFT code, with the learned potential PET-MAD choosing the steps, 3 runs (2 to 5 atoms): 12 to 46 s each on 8 vCPUs (AMD EPYC, Intel Xeon).", "r²SCAN+rVV10 single point of a molecule in our DFT code, with a search for lower electronic states, 3 runs (2 to 5 atoms): 15 to 48 s each on 8 vCPUs (AMD EPYC, Intel Xeon).", "search for the step's paths with the learned potential PET-MAD and D3(BJ) (111 atoms): 6,065 s on 16 vCPUs (Intel Xeon).", "searches for saddles and their ends with a learned potential, and not DFT, 3 runs (111 atoms): 23 to 846 s each on one shared H100.", "turning groups about their bonds, with no energies: 2 s on 4 vCPUs (Intel Xeon).", "r²SCAN+rVV10 search for saddles and their ends in our DFT code, with the learned potential PET-MAD choosing the steps (111 atoms): 4,361 s on 16 vCPUs (AMD EPYC).", "rev-vdW-DF2 single point in our DFT code, with a search for lower electronic states, 2 runs (108 to 109 atoms): 46 to 237 s each on 16 vCPUs (AMD EPYC, Intel Xeon).", "RPBE single point in our DFT code, with a search for lower electronic states, 2 runs (108 to 109 atoms): 44 s each on 16 vCPUs (AMD EPYC).", "HSE06-D3(BJ) single point in our DFT code, with a search for lower electronic states, 2 runs (108 to 109 atoms): 16 to 17 s each on one H100.", "ωB97M-V single point in our DFT code, with a search for lower electronic states, 2 runs (108 to 109 atoms): 26 to 28 s each on one H100.", "rev-vdW-DF2 single point of a molecule in our DFT code, with a search for lower electronic states, 2 runs (2 to 3 atoms): 11 to 33 s each on 8 vCPUs (AMD EPYC, Intel Xeon).", "RPBE single point of a molecule in our DFT code, with a search for lower electronic states, 2 runs (2 to 3 atoms): 6 to 19 s each on 8 vCPUs (AMD EPYC, Intel Xeon).", "HSE06-D3(BJ) single point of a molecule in our DFT code, with a search for lower electronic states, 2 runs (2 to 3 atoms): 12 to 43 s each on 8 vCPUs (AMD EPYC, Intel Xeon).", "ωB97M-V single point of a molecule in our DFT code, with a search for lower electronic states, 2 runs (2 to 3 atoms): 34 to 124 s each on 8 vCPUs (AMD EPYC, Intel Xeon).", "rev-vdW-DF2 single points on 7 structures in our DFT code, with a search for lower electronic states (111 atoms): 428 s on 16 vCPUs (AMD EPYC).", "RPBE single points on 7 structures in our DFT code, with a search for lower electronic states (111 atoms): 494 s on 16 vCPUs (AMD EPYC).", "HSE06-D3(BJ) single points on 7 structures in our DFT code, with a search for lower electronic states (111 atoms): 97 s on one H100.", "ωB97M-V single points on 7 structures in our DFT code, with a search for lower electronic states (111 atoms): 183 s on one H100.", "r²SCAN+rVV10 force constants by finite differences in our DFT code, 8 runs (108 to 111 atoms): 465 to 1,373 s each on 16 vCPUs (AMD EPYC, Intel Xeon).", "r²SCAN+rVV10 force constants by finite differences in our DFT code, 2 runs (2 to 3 atoms): 35 to 73 s each on 8 vCPUs (AMD EPYC, Intel Xeon)."]}